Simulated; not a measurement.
{"formula": "Fe4Co", "space_group": "I4/m", "property": "plasma frequency and Fermi velocity", "method": {"name": "r²SCAN", "program": "The DFT code and BoltzTraP2 26.3.1", "known_error": "In our tests on 28 metals, its plasma frequencies missed the measured ones by 13% in the median and were mostly too high, most of all in the magnets Fe and FeSn, at 1.7 and 2.6 times the measured."}, "notes": ["BoltzTraP2 interpolated the bands from 1311 irreducible k-points. The sums over the Fermi surface are at 300 K, without spin–orbit coupling. The plasma frequency is Drude's, unscreened. All electrons are taken to have one mean free path λ, which isn't calculated. Correlations that make electrons heavier are left out.", "These are the figures of the magnetic order that is given, and can change much with that order.", "The remaining notes are on the crystal's structure and ground state.", "r²SCAN can give a metal moments that are too large, or that the real one lacks, and can choose the wrong order."], "structure": {"cell": {"a": 6.385, "c": 2.831}, "sites": [["Fe", "8h", 0.2039, 0.4029, 0], ["Co", "2a", 0, 0, 0]], "relaxed_in": "r²SCAN", "starting_structure": "a calculated one from the Alexandria database"}, "values": {"plasma_frequency_eV": 6.03, "rms_fermi_velocity_1e5_m_per_s": 5.96, "resistivity_times_mean_free_path_1e-16_ohm_m2": 10.3, "lowest_plasma_frequency_eV": 5.82, "highest_plasma_frequency_eV": 6.13, "resistivity_times_mean_free_path_along_best_axis_1e-16_ohm_m2": 9.56, "resistivity_times_mean_free_path_along_worst_axis_1e-16_ohm_m2": 10.7, "spin_polarisation_of_current_percent": 61}, "ground_state": {"method": "r²SCAN", "program": "dft", "energy_above_hull_meV_per_atom": 0, "magnetic_order": "ferromagnetic"}, "notes_on_the_results": {"notes": ["The plasma frequency is 6.13 eV in the ab plane and 5.82 along c, with a root mean square of 6.03.", "The resistivity times λ is 10.7 × 10⁻¹⁶ Ω m² in the ab plane and 9.56 along c, with a harmonic mean of 10.3.", "The mean plasma frequency is 5.42 eV for the majority spin and 2.65 eV for the minority spin, which add in squares. In these sums the two spins have 0.12 and 0.33 states per eV and atom, with root-mean-square velocities of 10.2 and 3.07 × 10⁵ m/s. With one relaxation time, the current's spin polarisation is 61%, in favour of the majority spin."]}, "run_times": {"this_property": ["r²SCAN single point with band energies, 6 runs (5 atoms, 1,536 k-points, spin-polarised): from 12 s (bands at 320 k-points) to 18 s (bands at 527 k-points) on 16 vCPUs (AMD EPYC), summing to 87 s.", "BoltzTraP2, band interpolation and Boltzmann transport, 3 runs (5 atoms, 10 bands): from 18 s (527 irreducible k-points) to 26 s (1,311 irreducible k-points) on 4 vCPUs (AMD EPYC), summing to 63 s.", "Together these used 27 vCPU-minutes."]}}